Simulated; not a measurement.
{"material": "amorphous SiO₂/largely crystalline HfO₂ with an oxide layer of 50% Pr and 50% W", "family": "dipole layers between amorphous silica and largely crystalline hafnia", "design": {"dopant": "Pr", "codopant": "W", "share": 50}, "added_cations_1e14_per_cm2": {"Pr": 3.63, "W": 3.63}, "method": "Learned potentials made this structure. NEP89 quenched the two films, and PET-MAD relaxed them, and then, with every mass set to 25 u, melted the middle of the stack at 5000 K, held it at 3200 K for 4.5 ps, cooled it to 1400 K in 9 ps and then to 100 K, and relaxed it. r²SCAN in our DFT code at 500 eV (PAW, Γ point, dipole correction) then relaxed it for up to 12 steps, towards 0.12 eV/Å. Atoms tagged 0 stayed where the potentials put them, and those tagged 2 moved as one body. The undoped stacks' and crystalline oxides' values were calculated beforehand in our DFT code, with the same PAW files. A threshold shift is the vacuum step of a blank, which is the same stack with a layer of HfO₂, less this stack's. The learned potential is poor for open 4f shells, so it melted La in place of Pr, and only the DFT relaxation tells the two apart. There Pr is trivalent, with its 4f electrons held in the core, so their levels are left out of the gap.", "check_against_measurements": "This method missed its check: for six elements, differences between mean shifts were 0.32 V off, where 0.25 was allowed and predicting no change gives 0.44. That supports a large change's direction, and not its size. The other quantities are unchecked. No measured shift was compared for Pr. No measured shift was compared for W.", "limits": "There is no silicon channel, gate metal or fixed charge, and the layer was put at the interface by hand. The potentials have no explicit long-range electrostatics. PET-MAD's energies favour large dipoles more than r²SCAN's do, so it probably exaggerates differences between layers. The slab's free faces can set its gap. The melt's height is fixed by an assumed volume for each oxide, which the added thickness mostly repeats.", "note": "This is one small glass. Its step scatters from glass to glass by 0.6 to 1.2 V, depending on the layer, so only the mean of many is a prediction. A state's shares are as our DFT code divides it among the atoms, and another division would give other shares.", "caution": "Some of these results are doubtful; see the notes after them.", "zero_of_the_shifts": "The blank only adds HfO₂ to HfO₂, which should shift nothing, yet its vacuum step lies 0.26 ± 0.05 V from that of the stack with no layer, for an unknown cause. So the zero of these shifts is unsure by about that much, and those from the blank were mostly more negative than the measured ones.", "threshold_shift_of_all_cells_V": {"mean": -0.408, "standard_error": 0.081, "cells": 127, "mean_from_the_stack_with_no_layer": -0.145}, "r2SCAN": {"vacuum_step_hafnia_less_silica_eV": -0.007, "slab_gap_eV": 2.85, "highest_filled_state_shares": {"O": 0.95, "Si": 0.0, "Hf": 0.05, "Pr": 0.0, "W": 0.0}, "lowest_empty_state_shares": {"O": 0.39, "Si": 0.0, "Hf": 0.02, "Pr": 0.08, "W": 0.51}, "threshold_shift_V": -1.818, "largest_force_left_eV_per_angstrom": 0.111, "dopants": {"Pr": {"effective_coordination_number": 4.97, "oxygen_bond_angstrom": 2.355, "share_of_its_oxygens_on_Si": 0.35, "share_of_its_oxygens_on_Hf": 0.25}, "W": {"effective_coordination_number": 4.34, "oxygen_bond_angstrom": 1.821, "share_of_its_oxygens_on_Si": 0.0, "share_of_its_oxygens_on_Hf": 0.58}}, "Si_O_Si_bridges": 46, "oxygens_on_one_Si": 4, "O_O_bonds": 0}, "structure_from_the_learned_potentials": {"cell_angstrom": [10.5, 10.5, 30.0], "elements": "O Si O O O O O O Si Si O O O Si O O O Si O O Si O O O Si Si O Si Si Si Si O O O O O O Si Si O Si O Si O O O O O Si Si O O O Si O O O Si O O Si O Si O O Si Si O O O O O Hf O O O Hf O O O O O O O O O Hf O Hf O O O O O O O Hf O O O O O Hf O Hf O O O Hf O Hf Hf Hf O O O Hf O Hf Hf O O O Hf Hf O Hf O Hf O O Hf O O O Hf O Hf Hf Hf O Hf O O O Pr O O O O Pr W O O O O Pr O O W W O O W Pr O O O O O", "tags": "11000011000111110101000110110001100010001001010111000100100101010110100021211122221122221212212211122111121222221212111121122122212211111212211111111111111111111111111111", "positions_angstrom": [[7.185, 7.321, 17.522], [0.709, 1.207, 9.139], [7.84, 9.416, 5.596], [8.157, 5.403, 7.386], [1.144, 0.239, 5.843], [3.814, 4.537, 5.584], [6.813, 8.569, 10.109], [6.837, 0.827, 9.607], [5.002, 1.686, 6.118], [2.759, 5.348, 6.546], [5.724, 2.92, 5.373], [6.428, 2.528, 12.472], [4.651, 10.13, 10.145], [4.322, 0.185, 11.664], [4.716, 4.495, 12.125], [5.865, 7.109, 12.195], [7.448, 3.324, 8.894], [9.237, 5.081, 11.288], [1.737, 1.59, 7.965], [2.876, 10.065, 12.212], [8.158, 5.497, 5.758], [0.932, 2.723, 5.645], [3.029, 6.828, 5.965], [9.432, 4.958, 9.694], [9.427, 9.534, 11.564], [9.995, 9.21, 8.649], [9.67, 8.768, 10.161], [9.971, 2.113, 11.502], [6.322, 9.556, 6.162], [4.019, 7.942, 6.58], [8.679, 4.283, 8.436], [5.165, 5.843, 9.984], [7.947, 6.164, 11.301], [1.177, 5.092, 6.445], [6.14, 9.698, 7.78], [0.122, 8.522, 5.6], [9.014, 0.671, 11.608], [4.744, 5.787, 8.442], [5.435, 4.437, 5.827], [9.903, 0.354, 8.698], [4.685, 6.023, 11.546], [5.652, 0.36, 5.502], [0.051, 3.935, 6.223], [3.399, 6.81, 11.995], [9.838, 3.474, 7.618], [5.27, 2.987, 10.037], [8.956, 8.503, 7.636], [1.464, 0.269, 10.247], [1.412, 0.152, 11.867], [6.254, 2.247, 9.005], [4.578, 7.365, 8.017], [5.369, 8.294, 5.748], [9.338, 4.465, 5.269], [7.193, 7.609, 11.376], [8.583, 6.984, 5.358], [2.973, 9.179, 6.49], [0.063, 2.403, 10.023], [1.333, 9.26, 6.447], [5.412, 1.902, 7.664], [4.034, 1.777, 11.842], [9.041, 8.372, 6.014], [5.429, 10.075, 12.662], [1.845, 1.586, 6.345], [8.228, 8.638, 12.261], [5.596, 4.886, 7.389], [5.136, 2.995, 11.656], [6.094, 9.875, 9.389], [3.397, 1.702, 5.936], [0.342, 9.492, 12.36], [3.217, 5.222, 8.129], [0.969, 8.95, 8.003], [6.674, 5.241, 5.128], [6.521, 7.7, 24.445], [0.068, 5.377, 15.709], [10.478, 5.962, 24.818], [8.07, 8.389, 15.085], [8.444, 9.557, 19.515], [6.545, 2.696, 20.923], [2.42, 9.458, 24.866], [5.224, 9.449, 24.815], [2.738, 4.203, 23.042], [0.019, 4.214, 22.855], [4.537, 9.409, 20.943], [1.387, 1.489, 17.372], [2.42, 5.952, 24.86], [7.994, 0.704, 23.054], [6.52, 0.701, 24.442], [7.666, 9.454, 24.872], [10.468, 4.169, 20.71], [0.025, 0.705, 22.858], [5.055, 2.281, 18.91], [10.47, 2.465, 24.809], [2.744, 0.703, 23.051], [9.359, 2.561, 21.261], [5.275, 7.695, 22.857], [7.997, 7.708, 23.061], [3.446, 9.301, 19.006], [4.1, 5.938, 21.239], [0.746, 0.123, 15.285], [5.267, 4.2, 22.849], [2.414, 2.457, 24.861], [4.352, 7.438, 19.106], [5.12, 0.961, 20.638], [9.548, 7.649, 19.046], [2.831, 2.528, 18.55], [0.027, 7.719, 22.866], [2.381, 9.311, 17.234], [7.991, 4.209, 23.049], [3.858, 5.952, 23.332], [7.661, 2.454, 24.86], [9.109, 5.958, 23.345], [1.27, 4.206, 24.438], [2.798, 6.156, 19.594], [5.273, 0.696, 22.854], [7.002, 0.408, 19.999], [5.223, 5.945, 24.811], [5.503, 7.502, 20.768], [3.714, 1.49, 16.764], [0.144, 7.631, 20.753], [8.095, 6.128, 19.137], [5.219, 2.453, 24.808], [5.851, 2.931, 15.776], [1.268, 5.826, 20.791], [1.276, 7.708, 24.449], [1.271, 0.707, 24.443], [6.43, 5.607, 20.15], [3.86, 9.453, 23.337], [7.666, 5.951, 24.87], [9.104, 2.458, 23.335], [7.549, 4.933, 14.643], [10.476, 9.466, 24.829], [3.854, 2.454, 23.331], [3.94, 2.52, 21.268], [1.302, 3.291, 19.559], [9.506, 9.275, 21.193], [5.674, 1.219, 17.247], [8.616, 2.519, 15.228], [6.516, 4.202, 24.437], [8.116, 2.266, 19.726], [9.113, 9.458, 23.349], [2.745, 7.706, 23.054], [5.124, 4.078, 20.64], [1.949, 8.193, 19.923], [9.251, 6.028, 21.108], [7.636, 4.88, 17.334], [7.159, 0.858, 13.633], [3.199, 0.702, 19.54], [6.54, 0.104, 15.713], [9.439, 0.832, 19.123], [2.69, 6.406, 15.055], [9.169, 6.467, 14.205], [1.776, 5.484, 16.253], [0.768, 1.584, 12.39], [10.212, 5.77, 12.334], [8.158, 9.728, 17.484], [5.362, 8.116, 15.638], [3.923, 8.195, 13.796], [7.216, 8.012, 20.069], [5.228, 9.894, 17.997], [6.891, 8.684, 16.401], [2.308, 0.246, 16.164], [2.448, 3.913, 16.657], [9.146, 3.462, 11.858], [7.435, 3.718, 15.984], [9.622, 1.021, 16.85], [7.55, 2.22, 17.636], [1.794, 6.372, 17.795], [3.391, 10.287, 14.817], [8.97, 4.205, 19.31], [3.719, 4.425, 19.124]]}, "structure_after_r2SCAN": {"cell_angstrom": [10.5, 10.5, 30.0], "elements": "O Si O O O O O O Si Si O O O Si O O O Si O O Si O O O Si Si O Si Si Si Si O O O O O O Si Si O Si O Si O O O O O Si Si O O O Si O O O Si O O Si O Si O O Si Si O O O O O Hf O O O Hf O O O O O O O O O Hf O Hf O O O O O O O Hf O O O O O Hf O Hf O O O Hf O Hf Hf Hf O O O Hf O Hf Hf O O O Hf Hf O Hf O Hf O O Hf O O O Hf O Hf Hf Hf O Hf O O O Pr O O O O Pr W O O O O Pr O O W W O O W Pr O O O O O", "tags": "11000011000111110101000110110001100010001001010111000100100101010110100021211122221122221212212211122111121222221212111121122122212211111212211111111111111111111111111111", "positions_angstrom": [[7.321, 7.326, 17.528], [0.713, 1.204, 9.149], [7.84, 9.416, 5.596], [8.157, 5.403, 7.386], [1.144, 0.239, 5.843], [3.814, 4.537, 5.584], [6.788, 8.577, 10.109], [6.84, 0.829, 9.602], [5.002, 1.686, 6.118], [2.759, 5.348, 6.546], [5.724, 2.92, 5.373], [6.404, 2.572, 12.474], [4.637, 10.157, 10.134], [4.32, 0.208, 11.662], [4.66, 4.51, 12.104], [5.856, 7.113, 12.195], [7.448, 3.324, 8.894], [9.207, 5.109, 11.29], [1.737, 1.59, 7.965], [2.886, 10.069, 12.22], [8.158, 5.497, 5.758], [0.932, 2.723, 5.645], [3.029, 6.828, 5.965], [9.433, 4.947, 9.694], [9.419, 9.534, 11.569], [9.995, 9.21, 8.649], [9.667, 8.777, 10.159], [9.981, 2.129, 11.51], [6.322, 9.556, 6.162], [4.019, 7.942, 6.58], [8.679, 4.283, 8.436], [5.153, 5.847, 9.981], [7.908, 6.17, 11.216], [1.177, 5.092, 6.445], [6.14, 9.698, 7.78], [0.122, 8.522, 5.6], [9.01, 0.681, 11.626], [4.744, 5.787, 8.442], [5.435, 4.437, 5.827], [9.903, 0.354, 8.698], [4.655, 6.041, 11.541], [5.652, 0.36, 5.502], [0.051, 3.935, 6.223], [3.394, 6.865, 11.98], [9.838, 3.474, 7.618], [5.261, 2.99, 10.034], [8.956, 8.503, 7.636], [1.479, 0.269, 10.246], [1.421, 0.148, 11.869], [6.252, 2.25, 9.013], [4.578, 7.365, 8.017], [5.369, 8.294, 5.748], [9.338, 4.465, 5.269], [7.182, 7.612, 11.377], [8.583, 6.984, 5.358], [2.973, 9.179, 6.49], [0.065, 2.398, 10.024], [1.333, 9.26, 6.447], [5.412, 1.902, 7.664], [4.012, 1.794, 11.83], [9.041, 8.372, 6.014], [5.457, 10.118, 12.638], [1.845, 1.586, 6.345], [8.208, 8.653, 12.25], [5.596, 4.886, 7.389], [5.115, 3.015, 11.659], [6.082, 9.883, 9.394], [3.397, 1.702, 5.936], [0.338, 9.501, 12.351], [3.217, 5.222, 8.129], [0.969, 8.95, 8.003], [6.674, 5.241, 5.128], [6.779, 7.698, 24.463], [0.432, 5.394, 15.642], [10.735, 5.959, 24.836], [8.31, 8.363, 15.116], [8.687, 9.561, 19.518], [6.784, 2.681, 20.926], [2.677, 9.455, 24.884], [5.482, 9.447, 24.833], [2.996, 4.2, 23.06], [0.276, 4.211, 22.873], [4.794, 9.397, 20.946], [1.564, 1.524, 17.341], [2.678, 5.95, 24.878], [8.252, 0.701, 23.072], [6.778, 0.698, 24.46], [7.924, 9.452, 24.889], [10.699, 4.172, 20.732], [0.282, 0.702, 22.876], [5.28, 2.269, 18.922], [10.728, 2.463, 24.827], [3.001, 0.7, 23.068], [9.605, 2.555, 21.271], [5.532, 7.692, 22.875], [8.254, 7.705, 23.079], [3.685, 9.285, 19.033], [4.343, 5.93, 21.252], [0.865, -0.003, 15.38], [5.525, 4.197, 22.867], [2.672, 2.454, 24.878], [4.589, 7.432, 19.134], [5.367, 0.956, 20.669], [9.79, 7.636, 19.041], [3.053, 2.519, 18.578], [0.284, 7.716, 22.884], [2.594, 9.3, 17.277], [8.248, 4.206, 23.066], [4.116, 5.949, 23.35], [7.919, 2.452, 24.878], [9.366, 5.955, 23.363], [1.528, 4.204, 24.456], [3.044, 6.142, 19.614], [5.531, 0.694, 22.872], [7.229, 0.403, 19.977], [5.481, 5.943, 24.828], [5.755, 7.488, 20.785], [3.912, 1.429, 16.793], [0.38, 7.631, 20.767], [8.333, 6.134, 19.137], [5.477, 2.45, 24.825], [5.997, 3.006, 15.872], [1.504, 5.827, 20.792], [1.534, 7.705, 24.466], [1.528, 0.704, 24.461], [6.661, 5.599, 20.131], [4.117, 9.451, 23.355], [7.924, 5.948, 24.887], [9.361, 2.455, 23.353], [7.724, 4.875, 14.608], [10.734, 9.463, 24.847], [4.112, 2.451, 23.349], [4.182, 2.518, 21.281], [1.528, 3.29, 19.574], [9.746, 9.275, 21.191], [5.869, 1.219, 17.268], [8.739, 2.456, 15.175], [6.774, 4.199, 24.455], [8.365, 2.272, 19.742], [9.37, 9.455, 23.367], [3.002, 7.703, 23.071], [5.365, 4.069, 20.659], [2.181, 8.19, 19.93], [9.493, 6.032, 21.121], [8.023, 4.923, 17.266], [7.206, 0.884, 13.6], [3.443, 0.69, 19.552], [6.802, 0.152, 15.726], [9.667, 0.838, 19.116], [3.1, 6.413, 15.079], [9.347, 6.414, 14.343], [2.131, 5.476, 16.232], [0.776, 1.584, 12.387], [10.17, 5.842, 12.309], [8.42, 9.702, 17.472], [5.624, 8.185, 15.512], [4.067, 8.227, 13.79], [7.466, 8.004, 20.082], [5.476, 9.862, 17.956], [7.096, 8.699, 16.412], [2.461, 0.225, 16.2], [2.773, 3.899, 16.648], [9.163, 3.48, 11.856], [7.632, 3.699, 15.999], [9.771, 1.023, 16.834], [7.77, 2.27, 17.632], [2.098, 6.353, 17.778], [3.498, 10.29, 14.809], [9.197, 4.206, 19.34], [3.944, 4.404, 19.147]]}, "notes_on_the_results": {"known_limit": "Where our DFT code holds a lanthanide's 4f shell in the core, it uses pslibrary's PAW files with an added f projector. That projector was set by agreement with VASP, so a repeat in VASP isn't wholly independent. "}, "run_times": ["melt and quench of 2 cells with the learned potential PET-MAD, 64 runs (170 atoms): 2,576 to 5,684 s each on 4 vCPUs (AMD EPYC, Intel Xeon).", "r²SCAN relaxation in our DFT code, 128 runs (170 atoms): 158 to 1,750 s each on 16 vCPUs (AMD EPYC, Intel Xeon).", "HSE06 single point in our DFT code, 4 runs (170 atoms): 580 to 999 s each on 16 vCPUs (AMD EPYC, Intel Xeon)."]}